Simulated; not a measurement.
{"formula": "RbAu(SO4)2", "space_group": "C2/m", "property": "spin–orbit splittings at the band edges", "method": {"name": "r²SCAN with spin–orbit coupling", "program": "dft", "known_error": "In our tests on 11 semiconductors with no atom heavier than tellurium, r²SCAN's split-off energies were typically 5% under the measured ones (in Carrier and Wei, arXiv:cond-mat/0403409), while its gaps are usually too narrow, and its spin splittings have had only one test against measurement (Sakano et al., arXiv:1205.3005)."}, "notes": ["The bands, and so the gap, were made self-consistent with spin–orbit coupling, with no atom moved.", "The crystal has an inversion, which with time reversal keeps every level twofold, so no band's spins are split.", "Coordinates of k are in the reciprocal axes of the conventional cell.", "The remaining notes are on the crystal's structure and ground state.", "In our tests on compounds of Rh, Ir, Pd, Pt or Au with oxygen or a halogen, the gap in r²SCAN was typically 30 to 50% narrower than HSE06's, which may itself be too wide."], "values": {"r²SCAN_gap_without_the_coupling_eV": 1.71, "r²SCAN_gap_with_the_coupling_eV": 1.76, "valence_top_at": "zone-boundary point k = (0.5, 0.5, 0)", "conduction_bottom_at": "near k = (0.07, 0.49, −0.11)", "valence_spin_splitting_meV": 0, "valence_spin_splitting_coefficient_α_eV_Å": 0, "conduction_spin_splitting_meV": 0, "conduction_spin_splitting_coefficient_α_eV_Å": 0}, "structure": {"cell": {"a": 10.602, "b": 5.069, "c": 7.338, "beta": 117.9}, "sites": [["Rb", "2a", 0, 0, 0], ["Au", "2d", 0, 0.5, 0.5], ["S", "4i", 0.1971, 0, 0.6603], ["O", "4i", 0.1643, 0, 0.4471], ["O", "4i", 0.3451, 0, 0.8136], ["O", "8j", 0.1284, 0.2391, 0.7108]], "relaxed_in": "r²SCAN", "starting_structure": "a calculated one from the Alexandria database"}, "ground_state": {"method": "r²SCAN", "program": "dft", "energy_above_hull_meV_per_atom": 0, "magnetic_order": "none"}, "notes_on_the_results": {"notes": ["Without the coupling, neither edge is a threefold level that lies clear of the other bands, so no split-off energy is given."]}, "run_times": {"this_property": ["r²SCAN+SOC single point with band energies (12 atoms, 60 k-points, with a search for the band edges over many further k-points): 15 s on 16 vCPUs (Intel Xeon)."]}}